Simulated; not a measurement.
{"formula": "Mn3Cr2O8", "space_group": "C2/m", "property": "electric field gradients and quadrupole couplings", "method": {"name": "r²SCAN+U (U = 1.7 eV on Mn and 1 eV on Cr)", "program": "dft", "known_error": "In our tests on 74 crystals, none a known magnet or with a U, 83 quadrupole couplings lay typically 10% from the measured ones, but small ones can be far off, and in four salts with nearly degenerate d orbitals Fe's Mössbauer splittings were mostly 1.6 to 3 times too large."}, "notes": ["The gradients are for atoms at rest. Vzz is the tensor's principal value of largest size. A coupling is the size of eQVzz/h, for the isotope's tabulated quadrupole moment Q (Stone, IAEA, INDC(NDS)-0833, 2021). A site's number counts its element's sites in the structure's order.", "The remaining notes are on the crystal's structure and ground state.", "In our tests on oxides, the gap in r²SCAN with a U missed measured ones by 0.5 eV on average, and was about as often too wide as too narrow.", "r²SCAN+U can choose the wrong magnetic order, or give one to a crystal that really has none."], "caution": "The crystal's structure or ground state is in some doubt; see the notes after the results.", "values": {"sites": {"Mn1": {"Vzz_1e21_V_per_m2": -1.44, "asymmetry": 0.48, "Vzz_axis": "at 62° to its shortest bond (to O)", "isotope": "55Mn", "quadrupole_coupling_size_MHz": 11.5, "highest_NQR_line_MHz": 3.32}, "Mn2": {"Vzz_1e21_V_per_m2": 1.82, "asymmetry": 0.27, "Vzz_axis": "at 36° to its shortest bond (to O)", "isotope": "55Mn", "quadrupole_coupling_size_MHz": 14.5, "highest_NQR_line_MHz": 4.28}, "Cr": {"Vzz_1e21_V_per_m2": 3.54, "asymmetry": 0.1, "isotope": "53Cr", "quadrupole_coupling_size_MHz": 12.8, "highest_NQR_line_MHz": 6.43}, "O1": {"Vzz_1e21_V_per_m2": 2.62, "asymmetry": 0.22, "isotope": "17O", "quadrupole_coupling_size_MHz": 1.62, "highest_NQR_line_MHz": 0.482}, "O2": {"Vzz_1e21_V_per_m2": -7.65, "asymmetry": 0.29, "isotope": "17O", "quadrupole_coupling_size_MHz": 4.73, "highest_NQR_line_MHz": 1.4}, "O3": {"Vzz_1e21_V_per_m2": 5.06, "asymmetry": 0.77, "isotope": "17O", "quadrupole_coupling_size_MHz": 3.13, "highest_NQR_line_MHz": 0.861}}}, "structure": {"cell": {"a": 9.319, "b": 5.73, "c": 5.111, "beta": 85.35}, "sites": [["Mn", "2a", 0, 0, 0], ["Mn", "4h", 0, 0.256, 0.5], ["Cr", "4i", 0.2772, 0, 0.9873], ["O", "4i", 0.1025, 0, 0.3048], ["O", "4i", 0.3957, 0, 0.6685], ["O", "8j", 0.1351, 0.2254, 0.857]], "relaxed_in": "r²SCAN+U (U = 1.7 eV on Mn and 1 eV on Cr)", "starting_structure": "a calculated one from the Open Quantum Materials Database"}, "ground_state": {"method": "r²SCAN+U", "program": "dft", "energy_above_hull_meV_per_atom": 56, "magnetic_order": "antiferromagnetic"}, "notes_on_the_results": {"notes": ["By Löwdin's projections, Mn1's d orbitals hold 5.03 electrons, and dxy + dx²−y² − (dxz + dyz)/2 − dz² is −0.03, with z along the axis of Vzz; Mn2's d orbitals hold 5.03 electrons, and dxy + dx²−y² − (dxz + dyz)/2 − dz² is +0.21, with z along the axis of Vzz. These counts move charge from anions to cations, so they compare only between sites with like neighbours, and to about 0.03 electron. A positive imbalance makes Vzz more positive, but uneven p orbitals, which aren't counted, often outweigh it.", "The gradients are those of the magnetic state, whose order, uneven filling of the orbitals or slight distortion can give a site a gradient or an asymmetry that the structure's symmetry forbids. Where it makes a site's atoms differ, the largest is given. Vzz runs from +4.91 to +5.06 at O3. An NQR line leaves out the hyperfine field of that order, which would split it.", "The remaining notes are on the crystal's structure and ground state.", "In its magnetic order, a distortion strains the crystal by up to 0.3% and shifts atoms by up to 0.02 Å, which is averaged out in the structure that is given.", "The electrons with a U may settle in several states, and this is the lowest that a search found in this cell."]}, "run_times": {"this_property": ["r²SCAN+U single point with electric field gradients (26 atoms, 168 k-points, spin-polarised): 74 s on 16 vCPUs (AMD EPYC).", "r²SCAN+U single point (26 atoms, 168 k-points, spin-polarised): 1.9 min on 16 vCPUs (AMD EPYC).", "Together these used 50 vCPU-minutes."]}}